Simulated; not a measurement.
{"step": "NH2NH* → NH2N* + H*", "face": "Mo(321)", "about": "Part of a network of reactions for the thermal atomic layer deposition of Mo on itself. The slab was cut from the crystal at rev-vdW-DF2's lattice (a = 3.149 Å), and is 8.2 Å thick, with its lowest 45% of atoms held. It has narrow (110) terraces, between close-packed steps. In rev-vdW-DF2's tests of this slab with Cl, CO and an adatom, a finer k-mesh than the energies' moved an energy of adsorption by up to 0.02 eV (0.9%), a wider cell (where the site was the same) by 0.010 eV (0.5%), and more held layers by 0.007 eV (0.4%), where the percentages are of those energies' mean size.", "method": "Plane-wave PAW DFT in our DFT code. rev-vdW-DF2 made the structures and vibrations, from starts that learned potentials proposed, and r²SCAN+rVV10, optB88-vdW and RPBE are single points on those structures. optB88-vdW is close kin to rev-vdW-DF2, so their agreement shows little, and RPBE has no dispersion, so it binds large fragments too weakly. A star marks what is adsorbed. Each fragment is alone in its cell on a clean face, where a film that grows is crowded and rough. Energies are electronic, with no zero-point energy unless they say so. The slab is Mo66, with its lowest 30 atoms held, in a cell of 1.11 nm² by 25 Å, with a dipole correction. Its k-mesh is 2×2 shifted for structures and 3×3 for energies, which are extrapolated from a Gaussian smearing of 0.2 eV. Each energy had a search for lower electronic states. rev-vdW-DF2's also tested for a magnet, and the other methods have spin only where it found one. Wavenumbers are with the slab held still, so by the reduced mass the stretch of a bond to one of its atoms is too low, by up to about half where that atom is much the lighter. Reactants and products are each at their lowest found, and apart, from runs that aren't among those timed here. Atoms count as bonded within 1.22 times the sum of their covalent radii plus 0.1 Å, and hollows of different stacking aren't told apart.", "search": "The learned potential PET-MAD began 18 scans and 40 guesses with the bonds half made, and refined the lowest, which it also tried at 24 other places. Another learned potential climbed from 32 copies of the lowest tops. DFT tried 2 of the lowest paths, and a lower one may exist. Moves between sites and conformers are taken to be faster than the step. One calculator jumped between all these structures, which is the likely cause of any warning on its trajectory's energy.", "known_errors": ["Against 15 barriers of small molecules on Ru, Rh, Ir and NiAl, derived from measurements (three are those of functionals that match molecular beams, one of them RPBE), the mean absolute error was 0.41 eV (46% of the mean size) in rev-vdW-DF2, 0.50 (55%) in r²SCAN+rVV10, 0.35 (39%) in optB88-vdW and 0.16 (18%) in RPBE. On average rev-vdW-DF2 put the 7 from the gas 0.56 eV (77%) too low, the 5 splittings on the surface 0.29 eV (31%) too low and the 3 recombinations 0.28 eV (22%) too high. In rev-vdW-DF2, 29 differences between them of over 0.2 eV (0.87 on average) were 58% off, and 86% had the right sign. So rev-vdW-DF2 missed our pass mark (0.2 eV and 25%, with differences under 50% off and 85% right in sign). RPBE met it. Trends between faces are barely tested. No measured case had a halogen, a precursor or a large ligand, or was on Mo or a silicide.", "A random 162 steps were searched again on PET-MAD alone, about three times as hard and from another seed. In rev-vdW-DF2 its top was over 0.1 eV lower (about 14% of a typical barrier) in 24, and that much higher in 11. Only 10 of the lower ones were converged saddles that lead to the products, and those were at most 0.5 eV lower.", "As a test of the program alone, VASP made r²SCAN+rVV10 single points on the same structures for 1099 steps of smaller fragments without spin. Its barriers differed from our DFT code's by a mean 0.004 eV (0.6% of their mean size), and by at most 0.03."], "outcome": "The top is a saddle that was converged on DFT's forces, with a negative curvature along its mode. DFT relaxations from its two sides gave the structures before and after it. Those could stop at 0.05 eV/Å, so either may be a shelf and no true minimum.", "top_above_the_reactants_eV": {"rev-vdW-DF2": 0.85, "r²SCAN+rVV10": 0.89, "optB88-vdW": 0.95, "RPBE": 0.99, "range": "0.14 eV, 15% of their mean size (0.10 eV without RPBE)"}, "reaction_energy_eV": {"rev-vdW-DF2": -0.66, "r²SCAN+rVV10": -0.74, "optB88-vdW": -0.63, "RPBE": -0.6, "range": "0.14 eV, 21% of their mean size (0.11 eV without RPBE)", "signs": "agree"}, "rates": {"about": "By transition-state theory, at kT/h over the highest in free energy of the top and the two sides, with no tunnelling, diffusion or count of equivalent paths. Where two fragments meet, a constant is per site, and is to be multiplied by both coverages. The adsorbate's atoms vibrate harmonically on a rigid slab, with imaginary modes and those under 50 cm⁻¹ raised to that, which understates the entropy of what is loosely bound.", "°C": [200, 300, 400], "forward": {"rev-vdW-DF2_zero_point_change_to_the_top_eV": -0.21, "rev-vdW-DF2_prefactor_over_the_top_at_300_°C_per_s": "1.1e+13", "log10_rate_constant_per_s": {"rev-vdW-DF2": [6.1, 7.4, 8.3], "r²SCAN+rVV10": [5.7, 7.1, 8.0], "optB88-vdW": [5.1, 6.5, 7.6], "RPBE": [4.6, 6.2, 7.3], "range": [1.5, 1.2, 1.0], "range_without_RPBE": [1.0, 0.9, 0.7]}}, "backward": {"rev-vdW-DF2_zero_point_change_to_the_top_eV": -0.06, "rev-vdW-DF2_prefactor_over_the_top_at_300_°C_per_s": "1.0e+13", "log10_rate_constant_per_s": {"rev-vdW-DF2": [-2.4, 0.3, 2.2], "r²SCAN+rVV10": [-3.7, -0.7, 1.3], "optB88-vdW": [-3.2, -0.3, 1.7], "RPBE": [-3.4, -0.5, 1.6], "range": [1.3, 1.0, 0.9], "range_without_RPBE": [1.3, 1.0, 0.9]}}}, "in_rev-vdW-DF2": {"apart": {"NH2NH*": "N to 2 Mo; N to 1 Mo", "H*": "H to 2 Mo", "NH2N*": "N to 3 Mo; N to 1 Mo"}, "along_the_path": {"before": {"eV_against_the_top_on_the_structures_mesh": -0.73, "parting_N1–H2_Å": 1.02, "bonded": "N to 2 Mo; N to 1 Mo"}, "top": {"eV_against_the_top_on_the_structures_mesh": 0.0, "parting_N1–H2_Å": 1.35, "bonded": "N to 3 Mo; H to 1 Mo; N to 1 Mo"}, "after": {"eV_against_the_top_on_the_structures_mesh": -0.93, "parting_N1–H2_Å": 2.32, "bonded": "N to 3 Mo; H to 3 Mo; N to 1 Mo"}}, "at_the_top": {"bonds_to_the_slab_Å": {"N1–Mo(s)": [2.14, 2.14, 2.3], "H2–Mo(s)": [1.97], "N3–Mo(s)": [2.22]}, "own_bonds_Å": {"N1–H2": 1.35, "N1–N3": 1.45, "N3–H4": 1.03, "N3–H5": 1.02}, "bader_charge_e": -0.79, "bader_charges_e": {"N1": -0.84, "H2": 0.01, "N3": -0.74, "H4": 0.38, "H5": 0.39}, "work_function_eV": {"clean": 4.45, "with_it": 3.96}, "d_band_centre_of_the_bonded_atoms_when_clean_eV": -0.18, "largest_move_of_a_slab_atom_Å": 0.11, "wavenumbers_cm-1": "1272i 159 216 320 374 424 553 716 833 1028 1175 1335 1525 3197 3385", "structure_Å": "N1 0.00 0.00 0.79; H2 0.92 0.90 0.39; N3 -0.84 0.67 1.75; H4 -0.66 1.69 1.75; H5 -0.72 0.27 2.68; Mo(s) 0.14 0.69 -1.40; Mo(s) 0.19 -1.99 0.03; Mo(s) -2.00 -0.14 0.04"}}, "run_times": ["a search for a fragment's poses with the learned potential PET-MAD (71 atoms): 134 s on 16 vCPUs (AMD EPYC).", "a search for a step's saddles with the learned potential PET-MAD (71 atoms): 635 s on 16 vCPUs (AMD EPYC).", "rev-vdW-DF2 search for a saddle and its ends in our DFT code, with the learned potential PET-MAD choosing the steps (71 atoms): 751 s on 16 vCPUs (AMD EPYC).", "rev-vdW-DF2 relaxation of a slab in our DFT code (66 atoms): 29 s on 16 vCPUs (AMD EPYC).", "rev-vdW-DF2 single point on a slab in our DFT code, with a search for lower electronic states, 3 runs (66 to 71 atoms): 16 to 413 s each on 16 vCPUs (AMD EPYC).", "r²SCAN+rVV10 single point on a slab in our DFT code, with a search for lower electronic states, 2 runs (66 to 71 atoms): 117 to 216 s each on 16 vCPUs (AMD EPYC).", "optB88-vdW single point on a slab in our DFT code, with a search for lower electronic states, 2 runs (66 to 71 atoms): 36 to 80 s each on 16 vCPUs (AMD EPYC).", "RPBE single point on a slab in our DFT code, with a search for lower electronic states, 2 runs (66 to 71 atoms): 34 to 63 s each on 16 vCPUs (AMD EPYC).", "searches for saddles and their ends with a learned potential, and not DFT (71 atoms): 19 s on one shared H100.", "rev-vdW-DF2 force constants of an adsorbate by finite differences in our DFT code (71 atoms): 560 s on 16 vCPUs (AMD EPYC)."]}